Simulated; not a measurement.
{"formula": "LaRuSn3", "space_group": "Pm-3n", "property": "electric field gradients and quadrupole couplings", "method": {"name": "r²SCAN", "program": "dft", "known_error": "In our tests on 74 crystals, 83 quadrupole couplings of various elements lay typically 10% from the measured ones, and within 25% four times in five, though small ones can be far off."}, "notes": ["The gradients are for atoms at rest. Vzz is the tensor's principal value of largest size. A coupling is the size of eQVzz/h, for the isotope's tabulated quadrupole moment Q (Stone, IAEA, INDC(NDS)-0833, 2021). A site's number counts its element's sites in the structure's order.", "Spin–orbit coupling is left out, which can move the gradients at and beside Sn. In our tests it moved some heavy elements' by next to nothing, and Bi's in Bi₂Se₃ by over half."], "caution": "Some of these results are doubtful; see the notes after them.", "structure": {"cell": {"a": 9.822}, "sites": [["La", "2a", 0, 0, 0], ["La", "6c", 0.25, 0, 0.5], ["Ru", "8e", 0.25, 0.25, 0.25], ["Sn", "24k", 0, 0.1582, 0.3162]], "relaxed_in": "r²SCAN", "starting_structure": "a measured one from the Crystallography Open Database"}, "values": {"sites": {"La1": {"Vzz_1e21_V_per_m2": 0.0}, "La2": {"Vzz_1e21_V_per_m2": 10.7, "asymmetry": 0.0, "Vzz_axis": "along ⟨100⟩", "isotope": "139La", "quadrupole_coupling_size_MHz": 53.3, "highest_NQR_line_MHz": 11.4}, "Ru": {"Vzz_1e21_V_per_m2": 6.83, "asymmetry": 0.0, "isotope": "101Ru", "quadrupole_coupling_size_MHz": 76.0, "highest_NQR_line_MHz": 22.8}, "Sn": {"Vzz_1e21_V_per_m2": 18.4, "asymmetry": 0.91}}}, "ground_state": {"method": "r²SCAN", "program": "dft", "energy_above_hull_meV_per_atom": 0, "magnetic_order": "none"}, "notes_on_the_results": {"notes": ["At Ru and Sn, a coarser mesh of k-points may change the gradient by up to a quarter, or by 0.04 × 10²¹ V/m² where it is small.", "Where the asymmetry is near 1, Vzz's sign and axis say little."]}, "run_times": {"this_property": ["r²SCAN single point with electric field gradients, 2 runs (40 atoms): 24 s (54 k-points) and 30 s (108 k-points) on 16 vCPUs (AMD EPYC)."]}}